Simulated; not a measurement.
{"formula": "ScMg2Sn3", "space_group": "Cmmm", "property": "Mössbauer parameters", "of": {"nucleus": "119Sn"}, "method": {"name": "r²SCAN", "program": "dft", "known_error": "In our tests its isomer shifts missed 27 measured ones by 0.12 mm/s on average, and its splittings were typically a quarter off, and too large for tin(II)."}, "notes": ["The parameters are for atoms at rest. Velocities are for the γ ray of 23.87 keV. The splitting has the sign of eQVzz, for the excited level's tabulated quadrupole moment Q of −132 mb (Stone, IAEA, INDC(NDS)-0833, 2021). A site's number counts its element's sites in the structure's order.", "The isomer shift is against CaSnO₃ or SnO₂, from the density at the nucleus by a straight line that is fitted to the measured shifts of 27 sites. How well it ranks similar crystals hasn't been tested.", "Spin–orbit coupling is left out, which can move the gradients at and beside Sn. In our tests it moved some heavy elements' by next to nothing, and Bi's in Bi₂Se₃ by over half."], "values": {"sites": {"Sn1": {"isomer_shift_mm_per_s": 2.24, "quadrupole_splitting_mm_per_s": -1.55, "Vzz_1e21_V_per_m2": 17.2, "asymmetry": 0.73, "Vzz_axis": "along b"}, "Sn2": {"isomer_shift_mm_per_s": 2.3, "quadrupole_splitting_mm_per_s": 1.18, "Vzz_1e21_V_per_m2": -14.0, "asymmetry": 0.27, "Vzz_axis": "along c"}}, "mean_isomer_shift_mm_per_s": 2.28}, "structure": {"cell": {"a": 4.579, "b": 14.254, "c": 4.209}, "sites": [["Sc", "2a", 0, 0, 0], ["Mg", "4i", 0, 0.3323, 0], ["Sn", "2c", 0.5, 0, 0.5], ["Sn", "4j", 0, 0.1659, 0.5]], "relaxed_in": "r²SCAN", "starting_structure": "a calculated one from the Alexandria database"}, "ground_state": {"method": "r²SCAN", "program": "dft", "energy_above_hull_meV_per_atom": 81, "magnetic_order": "none"}, "notes_on_the_results": {"notes": ["By Löwdin's projections, Sn1's valence shell holds 1.59 s and 3.15 p electrons, of which the p orbital along the axis of Vzz holds 0.92 electrons, and the two across it 1.11 each on average; Sn2's valence shell holds 1.67 s and 3.32 p electrons, of which the p orbital along the axis of Vzz holds 1.32 electrons, and the two across it 1.00 each on average. These counts move charge from anions to cations, so they compare only between sites with like neighbours, and to about 0.03 electron. In our tests such counts followed large changes of a gradient, but not always those of about 10%. In a few test crystals an s electron was worth about +3.6 mm/s of shift, and a p electron −0.4."]}, "run_times": {"this_property": ["r²SCAN single point with electric field gradients (6 atoms, 2,808 k-points): 13 s on 16 vCPUs (AMD EPYC).", "r²SCAN single point with electric field gradients (6 atoms, 1,350 k-points): 24 s on 4 vCPUs (AMD EPYC).", "r²SCAN single point (6 atoms, 648 k-points): 18 s on 4 vCPUs (AMD EPYC).", "Together these used 6.3 vCPU-minutes."]}}